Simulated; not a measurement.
{"formula": "MgMn4O4F6", "space_group": "P1", "property": "band gap and magnetic moments under pressure", "method": {"name": "r²SCAN+U (U = 1.7 eV on Mn), from cells of slightly less and more volume with the shape and atoms relaxed, at 0 K", "program": "dft", "known_error": "In our tests of r²SCAN on nine mostly stiff crystals without moments, the gap's dE/d ln V was on average 1.0 eV from the measured one and its dE/dP 7 meV per GPa, though a soft crystal's error per GPa can be many times that, and those tests say nothing of a magnet's slopes."}, "notes": ["The remaining notes are on the crystal's structure and ground state.", "In our tests on five chlorides and bromides, the gap in r²SCAN with a U was up to 1.5 eV too narrow. We have tested no fluoride, whose gap may be several eV too narrow.", "r²SCAN+U can choose the wrong magnetic order, or give one to a crystal that really has none."], "caution": "Some of these results are doubtful; see the notes after them.", "values": {"gap_slope_with_pressure_meV_per_GPa": 0.5, "gap_slope_with_log_volume_eV": -0.05, "least_direct_gap_slope_with_log_volume_eV": null, "log_moment_slope_with_log_volume": 0.16, "hydrostatic_bulk_modulus_GPa": 90.8}, "structure": {"cell": {"a": 4.977, "b": 5.905, "c": 6.784, "alpha": 72.93, "beta": 89.76, "gamma": 65.77}, "sites": [["Mg", "1a", 0, 0, 0], ["Mn", "1a", 0.2578, 0.4744, 0.9819], ["Mn", "1a", 0.3041, 0.4803, 0.4841], ["Mn", "1a", 0.6622, 0.6992, 0.2426], ["Mn", "1a", 0.6842, 0.7319, 0.7242], ["O", "1a", 0.0923, 0.5078, 0.7215], ["O", "1a", 0.4051, 0.5473, 0.2059], ["O", "1a", 0.5215, 0.6772, 0.5013], ["O", "1a", 0.8516, 0.7154, 0.9873], ["F", "1a", 0.0512, 0.3588, 0.3924], ["F", "1a", 0.2827, 0.8577, 0.8132], ["F", "1a", 0.2929, 0.0941, 0.0959], ["F", "1a", 0.622, 0.1072, 0.6168], ["F", "1a", 0.6622, 0.3347, 0.9146], ["F", "1a", 0.8779, 0.8903, 0.2832]], "relaxed_in": "r²SCAN+U (U = 1.7 eV on Mn)", "starting_structure": "a calculated one from the Materials Project"}, "ground_state": {"method": "r²SCAN+U", "program": "dft", "energy_above_hull_meV_per_atom": 75, "band_gap_eV": 1.87, "magnetic_order": "ferrimagnetic"}, "notes_on_the_results": {"notes": ["With 2% less and more volume (steps of 0.02 in ln V), and the shape and atoms relaxed, in the same magnetic order, the pressure changes by +1.89 and −1.74 GPa, which is a bulk modulus of 90.8 GPa. Each 1% of volume changes a by 0.22%, b by 0.51% and c by 0.22%, and the angles too.", "The r²SCAN+U gap changes by +1 meV when squeezed and by −1 meV when stretched, so dE/d ln V is −0.05 eV and dE/dP is 0.5 meV per GPa.", "The least direct gap changes by −4 meV when squeezed and by −7 meV when stretched. Those make no single slope. The squeezed side alone gives a dE/d ln V of 0.22 eV and the stretched side −0.34, and neither counts as a result.", "The integral of the spin density's size, which is 1.08 μB per atom, changes by −0.32% when squeezed and by +0.33% when stretched, so d ln m/d ln V is 0.16.", "A slope of under 1 eV in the volume is within the method's error, so even its sign is unsure.", "The remaining notes are on the crystal's structure and ground state.", "Learned potentials relaxed some other structures of this formula and put them higher, and DFT didn't calculate them, so one may still be lower.", "Its opposed Mn moments are equal, as in an antiferromagnet, and it counts as ferrimagnetic only because no symmetry relates their sites."]}, "run_times": {"this_property": ["r²SCAN+U relaxation in a fixed cell, 11 runs (15 atoms, 252 k-points, spin-polarised): from 76 s (3 steps) to 4.7 min (5 steps) on 16 vCPUs (Intel Xeon), summing to 21 min.", "r²SCAN+U single point with band energies, 3 runs (15 atoms, 252 k-points, bands at 109 k-points, spin-polarised): 43 to 65 s each on 16 vCPUs (Intel Xeon), summing to 2.8 min.", "Together these used 6.2 vCPU-hours."]}}